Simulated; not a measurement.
{"formula": "MnAu4", "space_group": "I4/m", "property": "surface energy and work function", "of": {"face": "(1 1 0)", "termination": "Au, with Au at 0.94 Å and Mn at 1.83 Å beneath it as cut"}, "method": {"name": "r²SCAN on a slab", "program": "dft", "known_error": "In our r²SCAN tests on four faces of Fe and Ni, work functions were 0.25 to 1.0 eV too low, and Fe's mean surface energy matched measurement; other magnets' are untested."}, "notes": ["The slab was started in the crystal's magnetic order, and no other was tried at the face.", "The surface stress is rough: in our test on one face of a metal, it went from 0.8 to 1.9 N/m with the mesh and the thickness.", "The moments are sizes, for each element's outermost atoms, however deep those lie. Each is within a sphere whose radius is about 0.4 of its atom's shortest bond, so a change in that bond at the face changes the value by that alone.", "The cut breaks 43.2 Au–Au (2.85 to 2.98 Å) and 10.8 Mn–Au (2.92 Å) bonds per nm², for the two new faces together.", "The slab is bare and stoichiometric. A learned potential (PET-OMat) chose its cut and starting positions, from which r²SCAN relaxed it. A reconstruction may have been missed, and no other thickness was tried.", "The values leave out spin–orbit coupling.", "The remaining notes are on the crystal's structure and ground state.", "r²SCAN can give a metal moments that are too large, or that the real one lacks, and can choose the wrong order."], "values": {"surface_energy_J_per_m2": 1.2, "work_function_eV": 4.88, "tensile_surface_stress_averaged_over_directions_N_per_m": 1.4, "outer_atoms_move_out_from_slab_middle_A": {"Au": -0.16}, "moment_within_spheres_of_topmost_atoms_μB": {"Mn": 4.29}, "their_moment_within_spheres_in_the_crystal_μB": {"Mn": 4.29}}, "structure": {"cell": {"a": 6.517, "c": 4.015}, "sites": [["Mn", "2a", 0, 0, 0], ["Au", "8h", 0.2044, 0.3982, 0]], "relaxed_in": "r²SCAN", "starting_structure": "a calculated one from the Materials Project", "slab": {"atoms": 15, "thickness_A": 13.8, "surface_cell": {"a": 4.01, "b": 5.03, "gamma": 66.5}}}, "ground_state": {"method": "r²SCAN", "program": "dft", "energy_above_hull_meV_per_atom": 0, "magnetic_order": "ferromagnetic"}, "run_times": {"this_property": ["The learned potential PET-OMat, first guess at the structure, which DFT may not use (5 atoms): 7 s on 4 vCPUs (AMD EPYC).", "The learned potential PET-OMat, screening and relaxations of candidate slabs, 3 runs (at most 96 atoms): from 26 s (1 face) to 89 s (15 faces) on 16 vCPUs, summing to 2.6 min.", "r²SCAN relaxation in a fixed cell, 5 runs (spin-polarised, cell with vacuum, 4 steps): from 30 s (15 atoms, 81 k-points) to 4.6 min (20 atoms, 64 k-points) on 16 vCPUs (AMD EPYC), summing to 9.7 min.", "r²SCAN single point, 8 runs (spin-polarised): from 43 s (5 atoms, 2,464 k-points) to 2.5 min (20 atoms, 121 k-points, cell with vacuum) on 16 vCPUs (AMD EPYC), summing to 12 min.", "Together these used 6.4 vCPU-hours.", "These runs were for 5 cuts of its faces together."]}}